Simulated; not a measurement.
{"formula": "SrCa7Mn6Fe2O24", "space_group": "Amm2", "property": "orbital make-up of the electronic states", "method": {"name": "r²SCAN+U (U = 1.7 eV on Mn and 2.5 eV on Fe), with Löwdin's projections of the states", "program": "our DFT code", "known_error": "In our tests on eleven compounds of Cr to Ni, VASP's U, which acts on other orbitals than our DFT code's, gave the d states 1 to 9 points more of the valence edge, in one made the lowest empty state another band's, and moved the d states' centre up by up to 0.4 eV and the anion's p down by up to 0.6 in the five where those were compared, while another choice of orbitals often changes a share by 10 to 60% of itself."}, "notes": ["Our DFT code projects the states on free atoms' orbitals, made orthogonal by Löwdin's method, and our own script averages over energy, so counts and shares are approximate.", "A shell's centre is the mean energy of the middle 80% of its filled states, over all its element's atoms, and its marks are the means around their 10% and 90% points. Its count includes its share of the bonds, so a formally empty shell has one too.", "What a shell has below the lowest energy that is counted, as in the 2s bands of N, O and F, is left out, so its count can be short.", "Energies are from the Fermi level, and states are counted down to −12 eV. A shell may have gaps between its marks, so its centre is a mean and needn't be a level. Weight in a distant band can pull a mark far out, and the centre too.", "The U lowers the filled states of the shell that it acts on and raises the empty ones, so these figures depend on its size.", "Densities of states are of both spins, and are converged to about 5%, except beside narrow peaks and in dips. Those at the Fermi level are averaged over about 0.1 eV, so beside a steep edge they take in its tail.", "The rest of the states lies in shells that aren't named, such as most elements' outer s, or in no orbital, as between the atoms. Most metals' empty p shells aren't projected on, so their neighbours' counts and shares take in part of that weight.", "The empty d shells of Sr and Ca are projected on for the shares, and not for the counts.", "The d shells of Sr and Ca are wide enough to take in part of the neighbours' states, so their weight at the Fermi level can be too high.", "The remaining notes are on the crystal's structure and ground state.", "r²SCAN+U can choose the wrong magnetic order, or give one to a crystal that really has none."], "caution": "The crystal's structure or ground state is in some doubt; see the notes after the results.", "structure": {"cell": {"a": 7.441, "b": 10.585, "c": 10.709}, "sites": [["Sr", "2a", 0, 0, -0.0008], ["Ca", "2a", 0, 0, 0.4951], ["Ca", "2b", 0.5, 0, 0.0045], ["Ca", "2b", 0.5, 0, 0.5028], ["Ca", "4d", 0, 0.2474, 0.2538], ["Ca", "4e", 0.5, 0.2509, 0.2469], ["Mn", "4c", 0.2514, 0, 0.2516], ["Mn", "8f", 0.2512, 0.2489, 0.4999], ["Fe", "4c", 0.2508, 0, 0.7489], ["O", "2a", 0, 0, 0.2221], ["O", "2a", 0, 0, 0.7142], ["O", "2b", 0.5, 0, 0.2878], ["O", "2b", 0.5, 0, 0.7862], ["O", "4d", 0, 0.2466, 0.5372], ["O", "4e", 0.5, 0.2511, 0.4625], ["O", "8f", 0.2116, 0.1243, 0.3756], ["O", "8f", 0.2924, 0.125, 0.6226], ["O", "8f", 0.216, 0.1294, 0.8714], ["O", "8f", 0.2887, 0.1248, 0.1253]], "relaxed_in": "r²SCAN+U (U = 1.7 eV on Mn and 2.5 eV on Fe)", "starting_structure": "a calculated one from the Materials Project"}, "values": {"filled_shells": {"Mn 3d": {"electrons_per_atom": 4.8, "centre_eV": -4.24, "lower_mark_eV": -5.8, "upper_mark_eV": -1.2}, "Fe 3d": {"electrons_per_atom": 5.6, "centre_eV": -5.91, "lower_mark_eV": -7.2, "upper_mark_eV": -2.1}, "O 2p": {"electrons_per_atom": 5.1, "centre_eV": -2.66, "lower_mark_eV": -5.4, "upper_mark_eV": -0.8}}, "states_at_the_fermi_level_per_eV_per_atom": 0.06, "mean_states_per_eV_per_atom_in_ranges_from_the_fermi_level": {"−1.5 to 0 eV": 0.8, "−0.3 to 0 eV": 0.087, "0 to 0.3 eV": 0.054, "0 to 1.5 eV": 0.063}, "shares_at_the_fermi_level_percent": {"O 2p": 71, "Fe 3d": 15, "Mn 3d": 8, "Ca 3d": 1, "the rest": 4}, "states_at_the_fermi_level_per_eV_per_atom_of_its_element": {"Sr 4d": 0.002, "Ca 3d": 0.004, "Mn 3d": 0.033, "Fe 3d": 0.18, "O 2p": 0.071}}, "ground_state": {"method": "r²SCAN+U", "program": "our DFT code", "energy_above_hull_meV_per_atom": 30, "magnetic_order": "ferrimagnetic"}, "notes_on_the_results": {"notes": ["Within 1.5 eV of the Fermi level the density of states, per eV and atom and averaged over about 0.1 eV, is highest (1.37) at −0.90 eV. It stays above half of that from −1.98 to −0.58 eV, which reaches beyond those 1.5 eV. Within 1.5 eV of the Fermi level it is lowest (0.033) at +0.70 eV.", "The remaining notes are on the crystal's structure and ground state.", "The crystal's relaxation moved far from the starting structure.", "The electrons with a U may settle in several states, and this is the lowest that a search found in this cell.", "The crystal comes out as a metal with its U, which suits insulators: a U favours moments, and an order of charges or orbitals that would open a gap can be missed."]}, "run_times": {"this_property": ["Our DFT code, r²SCAN+U single point with density of states, 2 runs (40 atoms, 5×5×5 k-mesh, 9×9×9 k-mesh for the density of states, spin-polarised): 24 to 27 min each on 16 vCPUs (Intel Xeon).", "Of these, the runs added for the analysis of the shells (methods run: r²SCAN+U) used 6.5 vCPU-hours.", "Of these, the runs added for the analysis of the Fermi level (methods run: r²SCAN+U) used 7.2 vCPU-hours.", "A calculation may also rest on runs that weren't added for it."]}}